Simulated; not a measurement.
{"formula": "Fe5Si", "space_group": "P-3m1", "property": "surface energy and work function", "of": {"face": "(0 0 0 1)", "terminations": ["Si, with Fe at 0.87 Å beneath it as cut", "Fe, with Fe at 0.74 Å and Fe at 1.61 Å beneath it as cut"]}, "method": {"name": "r²SCAN on a slab", "program": "dft", "known_error": "In our r²SCAN tests on four faces of Fe and Ni, work functions were 0.25 to 1.0 eV too low, and Fe's mean surface energy matched measurement; other magnets' are untested."}, "notes": ["The slab was started in the crystal's magnetic order, and no other was tried at the face.", "The surface stress is rough: in our test on one face of a metal, it went from 0.8 to 1.9 N/m with the mesh and the thickness.", "The moments are sizes, for each element's outermost atoms, however deep those lie. Each is within a sphere whose radius is about 0.4 of its atom's shortest bond, so a change in that bond at the face changes the value by that alone.", "The cut breaks 50.4 Fe–Si (2.47 to 2.81 Å) and 36.0 Fe–Fe (2.47 to 2.89 Å) bonds per nm², for the two new faces together.", "The slab's two sides differ, so its energy and stress are their means, and any pair of numbers is in the order of the terminations.", "The slab is bare and stoichiometric. A learned potential (PET-OMat) chose its cut and starting positions, from which r²SCAN relaxed it, with its middle held. A reconstruction may have been missed, and no other thickness was tried.", "The remaining notes are on the crystal's structure and ground state.", "r²SCAN puts the magnetic metals Cr, Fe and Co too low in energy beside many of their compounds, so one that has been made can seem unstable, most of all where that element is among its competing phases.", "r²SCAN can give a metal moments that are too large, or that the real one lacks, and can choose the wrong order."], "values": {"mean_surface_energy_J_per_m2": 2.47, "work_function_eV": [4.89, 3.86], "mean_tensile_surface_stress_averaged_over_directions_N_per_m": 1.3, "outer_atoms_move_out_from_slab_middle_A": [{"Si": -0.21}, {"Fe": -0.04}], "moment_within_spheres_of_topmost_atoms_μB": [{"Fe": 2.46}, {"Fe": 3.14}], "their_moment_within_spheres_in_the_crystal_μB": [{"Fe": 2.47}, {"Fe": 2.47}]}, "structure": {"cell": {"a": 4.006, "c": 4.949}, "sites": [["Fe", "1a", 0, 0, 0], ["Fe", "2d", "1/3", "2/3", 0.1762], ["Fe", "2d", "1/3", "2/3", 0.6751], ["Si", "1b", 0, 0, 0.5]], "relaxed_in": "r²SCAN", "starting_structure": "a calculated one from the Alexandria database", "slab": {"atoms": 18, "thickness_A": 14.8, "surface_cell": {"a": 4.01, "b": 4.01, "gamma": 120.0}}}, "ground_state": {"method": "r²SCAN", "program": "dft", "energy_above_hull_meV_per_atom": 1, "magnetic_order": "ferromagnetic"}, "notes_on_the_results": {"notes": ["Another cut of this face gives 2.46 J/m², as the mean of its two sides.", "Another cut of this face gives 2.36 J/m²."]}, "run_times": {"this_property": ["The learned potential PET-OMat, first guess at the structure, which DFT may not use (6 atoms): 7 s on 4 vCPUs (Intel Xeon).", "The learned potential PET-OMat, screening and relaxations of candidate slabs, 3 runs (at most 96 atoms): from 30 s (1 face) to 3.1 min (14 faces) on 16 vCPUs, summing to 4.3 min.", "r²SCAN relaxation in a fixed cell, 2 runs (spin-polarised, cell with vacuum, 5 steps): 5 s (18 atoms, 81 k-points) and 6 s (36 atoms, 45 k-points) on one H100 GPU.", "r²SCAN relaxation in a fixed cell, 3 runs (spin-polarised, cell with vacuum): from 62 s (18 atoms, 72 k-points, 6 steps) to 3.4 min (36 atoms, 54 k-points, 5 steps) on 16 vCPUs (Intel Xeon), summing to 6.2 min.", "r²SCAN single point, 6 runs (spin-polarised): from 55 s (6 atoms, 2,926 k-points) to 6.4 min (36 atoms, 112 k-points, cell with vacuum) on 16 vCPUs (Intel Xeon), summing to 16 min.", "r²SCAN single point, 3 runs (spin-polarised): from 49 s (6 atoms, 14×14×14 k-mesh) to 4.7 min (6 atoms, 3,234 k-points) on 4 vCPUs, summing to 6.4 min.", "Together these used 7.5 vCPU-hours and 11 s of an H100.", "These runs were for 5 cuts of its faces together."]}}